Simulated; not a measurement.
{"formula": "CeOs4P12", "space_group": "Im-3", "property": "relaxed structure and ground state", "method": {"name": "B3LYP", "program": "dft", "in_general": "The crystal is relaxed with density functional theory in a plane-wave PAW code, using B3LYP, a hybrid functional that was fitted to molecules, with a fifth of exact exchange, with spin. DFT starts from a learned potential's guess (PET-MAD or PET-OMat) where that lies near the starting structure, and from the starting structure too where the guess goes far. A few collinear magnetic orders are tried wherever a moment survives, and the relaxation keeps the starting symmetry unless such an order lowers it. All this is at 0 K, for perfectly ordered crystals, without zero-point energy, spin–orbit coupling, a Hubbard U or long-range dispersion forces. Here r²SCAN relaxes each crystal first and searches its magnetic orders. B3LYP then relaxes it again on a coarser k-mesh, and its energy is corrected to the usual mesh by the change that r²SCAN shows between the two. In HSE06, where we tested it, that leaves an error of about 2 meV per atom in an insulator, and up to 20 in a metal. Where both functionals give a crystal no moments and a gap of over 0.15 eV, and r²SCAN shows that the coarser mesh displaces its structure, that is corrected in the same way.", "caveats": ["Elemental Ce has several states of the f electrons in B3LYP, and we haven't checked that the lowest is found. So a formation energy is less sure than usual."]}, "notes": ["Ce's 4f electrons are in the valence. Functionals often place such levels poorly, and we haven't tested B3LYP on them.", "Elemental Ce has several states of the f electrons in B3LYP, and we haven't checked that the lowest is found. So a formation energy is less sure than usual."], "structure": {"cell": {"a": 8.175}, "sites": [["Ce", "2a", 0, 0, 0], ["Os", "8c", 0.25, 0.25, 0.25], ["P", "24g", 0, 0.1423, 0.3574]], "relaxed_in": "B3LYP", "starting_structure": "a calculated one from the Materials Project", "before_relaxation": {"space_group": "Im-3", "cell": {"a": 8.084}, "sites": [["Ce", "2a", 0, 0, 0], ["Os", "8c", 0.25, 0.25, 0.25], ["P", "24g", 0, 0.143, 0.3555]]}}, "values": {"volume_Å3_per_atom": 16.07, "density_g_per_cm3": 7.74, "formation_energy_eV_per_atom": -0.63, "band_gap_eV": 0.35, "least_direct_gap_eV": 0.63, "magnetic_order": "antiferromagnetic", "net_spin_moment_μB_per_formula_unit": 0.0, "largest_atomic_spin_moment_μB": 0.91}, "notes_on_the_results": {"notes": ["Relaxed CeOs₄P₁₂: space group Im-3, 17 atoms in the primitive cell, 16.07 Å³ per atom, 7.74 g/cm³", "Neighbours: Ce has 12 P at 3.15 Å and 8 Os at 3.54 Å. Os has 6 P at 2.39 Å and 2 Ce at 3.54 Å [OsP₆ octahedron, angles 82 to 98°]. P has 2 P at 2.33 Å, 2 Os at 2.39 Å and 1 Ce at 3.15 Å.", "Formation energy: −0.630 eV per atom, from double hcp Ce (space group P6_3/mmc, ferromagnetic in the lowest state that our search found in B3LYP; B3LYP puts this form 18 meV per atom lower than fcc Ce), hcp Os (space group P6_3/mmc) and black P (space group Cmce; measured enthalpies usually start from red P or else from white P, which lies higher).", "Magnetism: antiferromagnetic, with no net moment. Spins are opposed in all of the Ce–Ce pairs at 7.08 Å and in none at 8.17 Å. The spins form alternating (100) layers, 4.1 Å apart. The moments within atomic spheres, whose radii are about 0.4 of each atom's shortest bond and so grow with it, are Ce ±0.91 μB. This order is the lowest that a search in r²SCAN found from four collinear starts. B3LYP didn't give both parallel and opposed spins in states that can be compared, so no energy between orders is given. In r²SCAN itself, the best order with opposed spins lies 19.2 meV per Ce below parallel spins.", "B3LYP began from r²SCAN's result, and ran on a coarser k-mesh. r²SCAN doesn't end in one state on that mesh and on the usual one, so it can't correct the energy for that mesh, which may leave it off by a few meV per atom.", "r²SCAN had relaxed the crystal to 15.57 Å³ per atom.", "Band gap (B3LYP): 0.35 eV, indirect. The least direct gap is 0.63 eV. That is in the zone of the magnetic cell, which is twice as large as the crystal's primitive cell and folds its bands. On this structure r²SCAN's gap is 0.16 eV, and its least direct gap is 0.29 eV."]}, "run_times": {"this_calculation": ["r²SCAN single point, 11 runs: from 7 s (17 atoms, 32 k-points) to 57 s (34 atoms, 3×3×3 k-mesh, spin-polarised, light settings) on 4 vCPUs (AMD EPYC), summing to 4.8 min.", "r²SCAN single point, 5 runs (spin-polarised): from 18 s to 2.5 min (both of those: 34 atoms, 5×5×5 k-mesh) on 16 vCPUs (AMD EPYC), summing to 4.2 min.", "r²SCAN relaxation, 2 runs: 17 s (17 atoms, 5×5×5 k-mesh, 5 steps) and 51 s (34 atoms, 32 k-points, spin-polarised, 4 steps) on 16 vCPUs (AMD EPYC).", "B3LYP single point, 4 runs: from 58 s (17 atoms, 32 k-points) to 23 min (34 atoms, 16 k-points, spin-polarised) on 16 vCPUs, summing to 43 min.", "B3LYP single point (34 atoms, 3×3×3 k-mesh, spin-polarised): 4.4 min on 32 vCPUs (AMD EPYC).", "PBEsol+U single point, 4 runs (34 atoms, 4 k-points, spin-polarised): 8 to 14 s each on 4 vCPUs (AMD EPYC), summing to 45 s.", "PBEsol+U search for the lowest filling of the orbitals, 2 runs (34 atoms, 4 k-points, spin-polarised, light settings): 17 to 25 s each on 4 vCPUs (AMD EPYC).", "B3LYP relaxation, 2 runs: 4.1 min (17 atoms, 32 k-points, 4 steps) and 12 min (34 atoms, 16 k-points, spin-polarised, 5 steps) on 16 vCPUs.", "r²SCAN single point with band energies, 2 runs (34 atoms, 5×5×5 k-mesh, spin-polarised): 28 s (bands at 12 k-points) and 87 s (bands at 32 k-points) on 16 vCPUs.", "B3LYP single point with band energies, 2 runs (34 atoms, 3×3×3 k-mesh, spin-polarised): 5.0 min (bands at 3 k-points) and 7.3 min (bands at 7 k-points) on 32 vCPUs (AMD EPYC).", "Together these used 27 vCPU-hours."]}}